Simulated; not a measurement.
{"formula": "Ti3Fe8Al", "space_group": "P3m1", "property": "magnetocrystalline anisotropy and orbital moments", "method": {"name": "r²SCAN with spin–orbit coupling, in the projected form, by second variation, summed by tetrahedra, without the spins' canting", "program": "dft", "known_error": "On 20 ferromagnetic metals in our tests, given their measured structures and orders, it had the measured easy direction for 16 and the anisotropy constant within a factor of two for 10, but another order can reverse its sign. r²SCAN has no unique form for spins that can tilt. On 60 random magnets with small cells, in the DFT code but with smearing, older PAW data and coarser k-meshes, the spin–orbit part in its multicollinear form, which we trust less, differed from the projected form's by a median of 21%, and had the other sign for 6."}, "notes": ["The anisotropy is for 0 K, and includes the dipolar energy. We haven't tested the orbital moments against measurements.", "An element's sites are numbered as they come in the structure.", "The remaining notes are on the crystal's structure and ground state.", "r²SCAN puts the magnetic metals Cr, Fe and Co too low in energy beside many of their compounds, so one that has been made can seem unstable, most of all where that element is among its competing phases.", "r²SCAN can give a metal moments that are too large, or that the real one lacks, and can choose the wrong order."], "caution": "Some of these results are doubtful; see the notes after them.", "structure": {"cell": {"a": 4.813, "c": 7.82}, "sites": [["Ti", "1a", 0, 0, 0], ["Ti", "1a", 0, 0, 0.3832], ["Ti", "1b", "1/3", "2/3", 0.5105], ["Fe", "1c", "2/3", "1/3", 0.4421], ["Fe", "1c", "2/3", "1/3", 0.942], ["Fe", "3d", 0.4971, 0.5029, 0.1926], ["Fe", "3d", 0.835, 0.165, 0.6936], ["Al", "1b", "1/3", "2/3", 0.8811]], "relaxed_in": "r²SCAN", "starting_structure": "a calculated one, made by putting other elements into a structure from the Materials Project or the Crystallography Open Database and relaxing it with the learned potential PET-OMat"}, "values": {"anisotropy_constant_MJ_per_m3": 0.048, "anisotropy_energy_meV_per_magnetic_atom": 0.0059, "easy_axis": "c", "direction_is_clear_of_the_k_point_error": false, "spin_magnetisation_T": 1.05, "orbital_moments_μB": {"spins along c": {"Ti1": -0.021, "Ti2": -0.017, "Ti3": -0.017, "Fe1": 0.033, "Fe2": 0.036, "Fe3": 0.042, "Fe4": 0.042, "Al": -0.002}, "spins along a": {"Ti1": -0.024, "Ti2": -0.018, "Ti3": -0.017, "Fe1": 0.042, "Fe2": 0.043, "Fe3": 0.04, "Fe4": 0.04, "Al": -0.002}}}, "ground_state": {"method": "r²SCAN", "program": "dft", "energy_above_hull_meV_per_atom": 22, "magnetic_order": "ferrimagnetic"}, "notes_on_the_results": {"notes": ["Spin–orbit coupling is added to the collinear state by second variation. In r²SCAN the spin moments within atomic spheres are Ti1 −1.13, Ti2 −1.12, Ti3 −1.03, Fe1 2.50, Fe2 2.44, Fe3 2.47, Fe4 2.40, Al −0.14 μB. The magnetic atoms are taken to be those of Fe1, Fe2, Fe3 and Fe4.", "The easy axis comes out as c. Spins at right angles to it, along a, cost 0.0059 meV per magnetic atom more, so K = 0.048 MJ/m³, to within about 0.029 from the k-points and how they are summed. K is too near its error, so which direction is easier isn't settled.", "In meV per magnetic atom, the energy along a less that along c is made of +0.0056 from spin–orbit coupling in second variation with smearing, −0.0008 from removing the smearing and +0.0011 from the dipolar fields between the atoms (without a sample's shape). Half the change in each element's spin–orbit energy is Ti +0.0007, Fe +0.0044, Al −0.0001. That splits what two elements cause together equally between them, and would add up to the first part if second order were exact.", "Orbital moments are means over a site's atoms, projected on orthogonalised (Löwdin) atomic orbitals, in second variation, and positive where parallel to the atom's spin.", "The anisotropy field 2|K|/M would be 0.116 T and the hardness 0.24, but no field, magnetic hardness or energy product is given as a value, since K's sign isn't settled.", "The dipolar part is summed over the spin density of the run without spin–orbit coupling. It leaves out each atom's field on itself, taking an atom to be all the points that lie nearest to it. With touching spheres as the atoms, it would be +0.0012 meV per magnetic atom, in place of +0.0011.", "In its projected form, r²SCAN sees the spin density only along the direction that is being tested, so a tilt of the spins away from that direction has no exchange field. Symmetry lets the spins cant when they lie along some of these directions. The projected form leaves out the energy of that canting, which can exceed the whole anisotropy, and reverse its sign.", "The finest k-mesh has 2,304 points. The directions' energies are summed on it by tetrahedra, which have no smearing but converge more slowly with the k-mesh. The density, the spin and orbital moments and the elements' shares have a Gaussian smearing of 0.1 eV. The PAW data and the cutoff, of 561 eV, are the defaults of the DFT code.", "The remaining notes are on the crystal's structure and ground state.", "Another structure of this formula, one built by analogy with a form of Zr₃Fe₈Al, in space group R3m, lies 14 meV per atom below the crystal."]}, "run_times": {"this_property": ["r²SCAN single point (12 atoms, 288 k-points, spin-polarised): 40 s on 4 vCPUs (Intel Xeon).", "NumPy and SciPy, dipolar sum over the spin density: 6 s on 4 vCPUs (Intel Xeon).", "r²SCAN single point with force-theorem magnetic anisotropy, continued from the converged state (12 atoms, 288 k-points, 2,304-point k-mesh for the non-self-consistent bands, spin-polarised): 7.1 min on 4 vCPUs (Intel Xeon).", "Together these used 31 vCPU-minutes."]}}